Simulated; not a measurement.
{"material": "amorphous SiO₂/largely crystalline HfO₂ with an oxide layer of 75% Sn and 25% La", "family": "dipole layers between amorphous silica and largely crystalline hafnia", "design": {"dopant": "Sn", "codopant": "La", "share": 25}, "added_cations_1e14_per_cm2": {"La": 1.81, "Sn": 5.44}, "method": "Learned potentials made this structure. NEP89 quenched the two films, and PET-MAD relaxed them, and then, with every mass set to 25 u, melted the middle of the stack at 5000 K, held it at 3200 K for 4.5 ps, cooled it to 1400 K in 9 ps and then to 100 K, and relaxed it. r²SCAN at 500 eV (PAW, Γ point, dipole correction) then relaxed it for up to 12 steps, towards 0.12 eV/Å. Atoms tagged 0 stayed where the potentials put them, and those tagged 2 moved as one body. The undoped stacks' and crystalline oxides' values were calculated beforehand in the DFT code, with the same PAW files. A threshold shift is the vacuum step of a blank, which is the same stack with a layer of HfO₂, less this stack's.", "check_against_measurements": "This method missed its check: for six elements, differences between mean shifts were 0.32 V off, where 0.25 was allowed and predicting no change gives 0.44. That supports a large change's direction, and not its size. The other quantities are unchecked. No measured shift was compared for Sn.", "limits": "There is no silicon channel, gate metal or fixed charge, and the layer was put at the interface by hand. The potentials have no explicit long-range electrostatics. PET-MAD's energies favour large dipoles more than r²SCAN's do, so it probably exaggerates differences between layers. The slab's free faces can set its gap. The melt's height is fixed by an assumed volume for each oxide, which the added thickness mostly repeats.", "note": "This is one small glass. Its step scatters from glass to glass by 0.6 to 1.2 V, depending on the layer, so only the mean of many is a prediction. A state's shares are as the DFT code divides it among the atoms, and another division would give other shares.", "zero_of_the_shifts": "The blank only adds HfO₂ to HfO₂, which should shift nothing, yet its vacuum step lies 0.26 ± 0.05 V from that of the stack with no layer, for an unknown cause. So the zero of these shifts is unsure by about that much, and those from the blank were mostly more negative than the measured ones. This layer's mean shift is negative from the blank and positive from the stack with no layer, so the calculation doesn't show which way it moves a threshold.", "threshold_shift_of_all_cells_V": {"mean": -0.218, "standard_error": 0.074, "cells": 124, "mean_from_the_stack_with_no_layer": 0.048}, "r2SCAN": {"vacuum_step_hafnia_less_silica_eV": -1.495, "slab_gap_eV": 2.76, "highest_filled_state_shares": {"Si": 0.01, "O": 0.96, "Hf": 0.03, "Sn": 0.0, "La": 0.0}, "lowest_empty_state_shares": {"Si": 0.02, "O": 0.59, "Hf": 0.04, "Sn": 0.35, "La": 0.0}, "threshold_shift_V": 0.022, "largest_force_left_eV_per_angstrom": 0.102, "dopants": {"La": {"effective_coordination_number": 5.93, "oxygen_bond_angstrom": 2.459, "share_of_its_oxygens_on_Si": 0.45, "share_of_its_oxygens_on_Hf": 0.45}, "Sn": {"effective_coordination_number": 4.58, "oxygen_bond_angstrom": 1.999, "share_of_its_oxygens_on_Si": 0.5, "share_of_its_oxygens_on_Hf": 0.38}}, "Si_O_Si_bridges": 39, "oxygens_on_one_Si": 18, "O_O_bonds": 0}, "structure_from_the_learned_potentials": {"cell_angstrom": [10.5, 10.5, 29.0], "elements": "Si Si O O O O O Si O O Si O O O Si O O O Si O O Si Si O O O O Si O O O O Si O Si O Si O Si O O O O O Si O Si Si Si O O Si Si O O O O O O Si O O O O O Si O Si Si O Si O O O O Hf O Hf Hf Hf O O O O O O Hf Hf Hf O O O Hf Hf Hf O O O O O Hf O O O O Hf Hf O O Hf O Hf O O O Hf Hf O O O Hf Hf O O Hf O Hf Hf O Hf O Hf O O O O O O O O O O O O Sn Sn O La O O Sn La O O O O O Sn O O Sn Sn O O O O O", "tags": "00011101010000001100100100011011000111101101111110000000010110110001011022212212211211211212211211212222111122221212121212111122212211111111222211111111111111111111111", "positions_angstrom": [[7.484, 8.54, 6.043], [7.099, 0.85, 6.032], [1.597, 6.34, 5.701], [8.792, 10.071, 11.482], [6.682, 0.778, 18.733], [6.414, 2.608, 16.676], [4.735, 9.194, 8.71], [2.553, 7.303, 10.916], [6.748, 2.186, 5.165], [0.652, 0.387, 10.404], [2.865, 2.581, 6.168], [6.34, 3.605, 7.276], [8.898, 7.745, 6.09], [1.711, 3.65, 5.731], [1.023, 4.974, 6.342], [5.766, 0.5, 6.931], [9.828, 6.858, 12.972], [4.047, 6.63, 10.834], [5.43, 6.338, 5.807], [4.28, 2.982, 5.528], [9.187, 0.984, 15.903], [6.027, 9.98, 8.182], [9.657, 0.68, 7.862], [10.221, 2.511, 11.464], [5.428, 6.012, 7.422], [2.886, 7.628, 7.658], [1.308, 4.886, 7.944], [4.79, 2.826, 16.918], [1.457, 6.337, 10.176], [9.919, 5.189, 6.151], [6.593, 0.287, 9.468], [9.009, 4.424, 12.689], [6.574, 5.019, 8.059], [10.076, 2.051, 8.656], [5.82, 3.424, 5.735], [1.662, 2.952, 9.887], [8.359, 10.13, 15.644], [1.204, 6.962, 18.074], [1.003, 6.636, 13.317], [6.456, 7.503, 5.377], [4.508, 9.331, 15.864], [9.317, 5.969, 10.448], [7.07, 8.876, 7.591], [2.63, 8.687, 10.083], [4.725, 5.178, 10.438], [6.172, 5.067, 9.644], [8.849, 5.845, 11.993], [3.242, 1.905, 14.554], [9.91, 9.818, 10.364], [3.097, 2.569, 7.768], [2.08, 8.963, 5.572], [1.762, 10.338, 6.402], [2.645, 7.499, 6.053], [8.332, 1.097, 7.052], [2.472, 10.2, 7.846], [7.482, 9.965, 5.232], [10.321, 6.966, 8.101], [10.408, 8.301, 10.443], [4.007, 6.961, 5.364], [10.488, 6.867, 9.715], [5.78, 9.453, 12.287], [2.395, 1.121, 5.647], [9.309, 9.984, 8.867], [7.042, 1.94, 12.384], [0.201, 0.15, 6.731], [9.241, 6.435, 6.98], [7.943, 5.784, 7.671], [0.396, 1.981, 10.109], [3.154, 8.936, 8.58], [4.374, 0.982, 13.868], [2.396, 3.777, 8.715], [5.884, 4.93, 5.079], [5.55, 4.173, 21.904], [5.552, 7.674, 21.898], [8.078, 0.68, 22.099], [0.191, 7.705, 19.797], [8.075, 7.678, 22.096], [4.294, 0.673, 23.482], [5.029, 0.741, 19.738], [9.543, 4.176, 23.494], [2.824, 7.67, 22.089], [2.011, 7.59, 12.44], [1.531, 4.131, 18.153], [0.303, 0.686, 21.9], [1.592, 0.737, 18.254], [0.994, 2.415, 20.303], [4.295, 4.172, 23.487], [7.72, 2.511, 18.362], [8.301, 6.914, 14.624], [5.584, 2.426, 23.862], [4.063, 3.034, 15.467], [0.299, 4.174, 21.911], [9.544, 7.677, 23.483], [8.09, 6.062, 18.316], [0.258, 4.212, 19.729], [3.144, 2.419, 23.916], [1.524, 9.286, 20.247], [9.236, 8.77, 15.192], [0.335, 9.428, 23.845], [9.515, 9.409, 20.22], [1.712, 9.424, 22.378], [0.301, 7.672, 21.9], [2.828, 0.677, 22.091], [3.145, 9.422, 23.903], [9.438, 3.606, 18.293], [0.407, 0.487, 19.825], [5.456, 4.21, 19.793], [1.537, 5.855, 20.249], [8.394, 5.932, 23.915], [9.547, 0.678, 23.485], [5.554, 0.684, 21.902], [1.708, 2.424, 22.39], [1.594, 9.16, 16.574], [5.583, 9.425, 23.849], [4.363, 2.544, 20.075], [6.96, 5.926, 22.387], [0.263, 7.83, 16.506], [8.075, 4.177, 22.108], [3.959, 7.127, 17.746], [3.145, 5.926, 23.913], [5.292, 7.6, 19.629], [6.962, 9.428, 22.386], [9.229, 0.978, 18.708], [9.482, 5.938, 19.754], [8.056, 9.72, 18.837], [7.01, 2.776, 20.229], [4.292, 7.671, 23.477], [1.707, 5.921, 22.39], [8.396, 9.427, 23.914], [2.755, 5.657, 18.506], [0.334, 5.928, 23.861], [6.96, 2.428, 22.392], [4.376, 4.129, 17.87], [6.49, 7.37, 17.904], [4.366, 6.424, 14.679], [4.154, 9.569, 18.943], [6.722, 6.144, 20.177], [7.545, 9.645, 16.919], [6.951, 4.452, 18.311], [1.384, 5.164, 12.831], [8.396, 2.426, 23.921], [5.583, 5.925, 23.854], [0.336, 2.423, 23.864], [2.824, 4.173, 22.105], [3.066, 10.306, 17.22], [5.678, 5.744, 13.38], [7.427, 6.543, 12.476], [7.779, 2.719, 14.311], [5.054, 4.589, 11.936], [7.29, 0.15, 14.507], [0.48, 3.446, 13.016], [0.512, 2.249, 16.716], [6.576, 9.203, 20.188], [9.361, 8.079, 18.17], [6.57, 7.93, 14.804], [8.902, 6.26, 16.383], [4.303, 1.416, 17.656], [5.488, 9.897, 14.169], [10.108, 3.141, 14.737], [7.047, 5.173, 14.688], [6.954, 0.293, 11.392], [5.176, 7.441, 16.237], [2.391, 1.078, 15.678], [4.174, 5.864, 19.964], [2.227, 2.566, 13.508], [0.96, 6.881, 14.894], [3.641, 4.478, 9.473]]}, "structure_after_r2SCAN": {"cell_angstrom": [10.5, 10.5, 29.0], "elements": "Si Si O O O O O Si O O Si O O O Si O O O Si O O Si Si O O O O Si O O O O Si O Si O Si O Si O O O O O Si O Si Si Si O O Si Si O O O O O O Si O O O O O Si O Si Si O Si O O O O Hf O Hf Hf Hf O O O O O O Hf Hf Hf O O O Hf Hf Hf O O O O O Hf O O O O Hf Hf O O Hf O Hf O O O Hf Hf O O O Hf Hf O O Hf O Hf Hf O Hf O Hf O O O O O O O O O O O O Sn Sn O La O O Sn La O O O O O Sn O O Sn Sn O O O O O", "tags": "00011101010000001100100100011011000111101101111110000000010110110001011022212212211211211212211211212222111122221212121212111122212211111111222211111111111111111111111", "positions_angstrom": [[7.484, 8.54, 6.043], [7.099, 0.85, 6.032], [1.597, 6.34, 5.701], [8.828, 10.069, 11.465], [6.678, 0.675, 18.503], [6.424, 2.51, 16.447], [4.735, 9.194, 8.71], [2.586, 7.287, 10.887], [6.748, 2.186, 5.165], [0.692, 0.345, 10.343], [2.865, 2.581, 6.168], [6.34, 3.605, 7.276], [8.898, 7.745, 6.09], [1.711, 3.65, 5.731], [1.023, 4.974, 6.342], [5.766, 0.5, 6.931], [9.849, 6.778, 12.842], [4.082, 6.618, 10.82], [5.43, 6.338, 5.807], [4.28, 2.982, 5.528], [9.209, 0.917, 15.643], [6.027, 9.98, 8.182], [9.657, 0.68, 7.862], [10.199, 2.407, 11.43], [5.428, 6.012, 7.422], [2.886, 7.628, 7.658], [1.308, 4.886, 7.944], [4.796, 2.732, 16.672], [1.497, 6.335, 10.13], [9.919, 5.189, 6.151], [6.612, 0.32, 9.426], [9.035, 4.357, 12.59], [6.574, 5.019, 8.059], [10.076, 2.051, 8.656], [5.82, 3.424, 5.735], [1.659, 2.951, 9.89], [8.389, 10.057, 15.398], [1.225, 6.897, 17.867], [1.013, 6.544, 13.203], [6.456, 7.503, 5.377], [4.53, 9.246, 15.682], [9.363, 5.885, 10.35], [7.07, 8.876, 7.591], [2.644, 8.686, 10.086], [4.723, 5.152, 10.404], [6.179, 5.051, 9.638], [8.863, 5.762, 11.875], [3.259, 1.804, 14.327], [9.935, 9.792, 10.341], [3.097, 2.569, 7.768], [2.08, 8.963, 5.572], [1.762, 10.338, 6.402], [2.645, 7.499, 6.053], [8.332, 1.097, 7.052], [2.472, 10.2, 7.846], [7.482, 9.965, 5.232], [10.321, 6.966, 8.101], [10.404, 8.267, 10.439], [4.007, 6.961, 5.364], [10.519, 6.845, 9.695], [5.8, 9.368, 12.124], [2.395, 1.121, 5.647], [9.316, 9.971, 8.855], [7.016, 1.948, 12.226], [0.201, 0.15, 6.731], [9.241, 6.435, 6.98], [7.943, 5.784, 7.671], [0.418, 1.939, 10.08], [3.154, 8.936, 8.58], [4.378, 0.859, 13.654], [2.387, 3.773, 8.709], [5.884, 4.93, 5.079], [5.518, 4.07, 21.67], [5.521, 7.571, 21.664], [8.046, 0.577, 21.864], [0.178, 7.617, 19.574], [8.043, 7.575, 21.861], [4.262, 0.57, 23.248], [5.025, 0.644, 19.507], [9.512, 4.073, 23.26], [2.792, 7.568, 21.855], [2.031, 7.547, 12.408], [1.527, 4.059, 17.932], [0.271, 0.584, 21.666], [1.575, 0.605, 18.022], [0.973, 2.311, 20.056], [4.263, 4.069, 23.253], [7.714, 2.399, 18.135], [8.319, 6.827, 14.46], [5.552, 2.323, 23.627], [4.093, 2.945, 15.213], [0.268, 4.071, 21.676], [9.512, 7.574, 23.248], [8.079, 5.941, 18.112], [0.254, 4.119, 19.506], [3.112, 2.316, 23.682], [1.499, 9.187, 20.017], [9.263, 8.689, 14.978], [0.304, 9.325, 23.61], [9.483, 9.313, 20.002], [1.68, 9.321, 22.143], [0.27, 7.57, 21.666], [2.796, 0.574, 21.857], [3.113, 9.319, 23.668], [9.434, 3.502, 18.092], [0.382, 0.388, 19.593], [5.432, 4.097, 19.56], [1.529, 5.756, 20.022], [8.362, 5.829, 23.681], [9.515, 0.575, 23.251], [5.523, 0.581, 21.668], [1.676, 2.321, 22.156], [1.646, 9.048, 16.294], [5.552, 9.322, 23.615], [4.348, 2.444, 19.829], [6.928, 5.823, 22.153], [0.282, 7.755, 16.319], [8.044, 4.074, 21.873], [3.985, 7.041, 17.57], [3.114, 5.824, 23.679], [5.284, 7.494, 19.427], [6.931, 9.325, 22.152], [9.223, 0.87, 18.462], [9.482, 5.846, 19.526], [8.041, 9.615, 18.598], [6.99, 2.662, 19.999], [4.261, 7.568, 23.243], [1.676, 5.818, 22.155], [8.365, 9.324, 23.679], [2.752, 5.576, 18.296], [0.302, 5.826, 23.627], [6.928, 2.325, 22.158], [4.384, 4.03, 17.625], [6.517, 7.3, 17.702], [4.358, 6.335, 14.557], [4.14, 9.488, 18.708], [6.717, 6.047, 19.946], [7.561, 9.581, 16.668], [6.946, 4.342, 18.095], [1.412, 5.1, 12.65], [8.364, 2.323, 23.687], [5.552, 5.822, 23.62], [0.304, 2.32, 23.63], [2.792, 4.07, 21.87], [3.072, 10.224, 16.986], [5.689, 5.691, 13.275], [7.437, 6.451, 12.337], [7.832, 2.659, 14.143], [5.011, 4.515, 11.883], [7.315, 0.056, 14.256], [0.534, 3.386, 12.895], [0.535, 2.193, 16.54], [6.558, 9.103, 19.96], [9.378, 8.01, 17.943], [6.568, 7.832, 14.604], [8.912, 6.169, 16.201], [4.31, 1.331, 17.415], [5.502, 9.799, 14.003], [10.178, 3.146, 14.619], [7.043, 5.088, 14.567], [6.981, 0.256, 11.332], [5.198, 7.373, 16.068], [2.4, 1.003, 15.458], [4.166, 5.753, 19.758], [2.264, 2.466, 13.265], [0.948, 6.684, 14.787], [3.639, 4.484, 9.432]]}, "run_times": ["melt and quench of 2 cells with the learned potential PET-MAD, 64 runs (167 atoms): 2,199 to 6,487 s each on 4 vCPUs (AMD EPYC, Intel Xeon).", "r²SCAN relaxation, 127 runs (167 atoms): 126 to 1,233 s each on 16 vCPUs (AMD EPYC, Intel Xeon).", "HSE06 single point, 4 runs (167 atoms): 661 to 1,401 s each on 16 vCPUs (AMD EPYC, Intel Xeon)."]}